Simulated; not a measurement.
{"formula": "Y4Cu7O16", "space_group": "P-1", "property": "band gap", "method": {"name": "HSE06, without phonons or spin–orbit coupling", "program": "dft", "known_error": "In our tests on nine magnetic oxides of copper, HSE06's gap was always wider than the measured one, by 1.4 eV on average."}, "notes": ["Whether the gap is direct is left open, since the calculated cell is nearly 4 copies of a smaller one, whose bands it folds together.", "HSE06 can hold up moments and open a false gap in a compound of more than divalent copper that is really a metal.", "The remaining notes are on the crystal's structure and ground state.", "r²SCAN can choose the wrong magnetic order, or give one to a crystal that really has none."], "structure": {"cell": {"a": 6.132, "b": 10.005, "c": 10.171, "alpha": 101.65, "beta": 97.11, "gamma": 97.13}, "sites": [["Y", "2i", 0.1052, 0.686, 0.5345], ["Y", "2i", 0.1545, 0.8188, 0.2149], ["Y", "2i", 0.3468, 0.1933, 0.2807], ["Y", "2i", 0.4117, 0.3053, 0.973], ["Cu", "1a", 0, 0, 0], ["Cu", "1b", 0, 0, 0.5], ["Cu", "1c", 0, 0.5, 0], ["Cu", "1f", 0.5, 0, 0.5], ["Cu", "2i", 0.136, 0.7468, 0.8739], ["Cu", "2i", 0.2476, 0.4994, 0.7495], ["Cu", "2i", 0.2603, 0.5021, 0.2571], ["Cu", "2i", 0.266, 0.9972, 0.7623], ["Cu", "2i", 0.3631, 0.2453, 0.6217], ["O", "2i", 0.0196, 0.4893, 0.3513], ["O", "2i", 0.0605, 0.8378, 0.7411], ["O", "2i", 0.0691, 0.1742, 0.6091], ["O", "2i", 0.1129, 0.3897, 0.8545], ["O", "2i", 0.1531, 0.105, 0.9006], ["O", "2i", 0.1711, 0.3266, 0.1466], ["O", "2i", 0.2073, 0.6645, 0.0149], ["O", "2i", 0.2333, 0.0141, 0.4027], ["O", "2i", 0.2397, 0.9961, 0.1212], ["O", "2i", 0.2722, 0.3175, 0.481], ["O", "2i", 0.3339, 0.6822, 0.3573], ["O", "2i", 0.3621, 0.8983, 0.6121], ["O", "2i", 0.3807, 0.6102, 0.6534], ["O", "2i", 0.4253, 0.8152, 0.8903], ["O", "2i", 0.4526, 0.1613, 0.7639], ["O", "2i", 0.4877, 0.5161, 0.1526]], "relaxed_in": "r²SCAN", "starting_structure": "a calculated one from the Materials Project"}, "values": {"band_gap_eV": 1.08, "gap_type": null, "least_direct_gap_eV": null, "sizes_of_the_largest_moments_within_atomic_spheres_μB": {"Cu": 0.7}}, "ground_state": {"method": "r²SCAN", "program": "dft", "energy_above_hull_meV_per_atom": 57, "band_gap_eV": 0.13, "magnetic_order": "ferrimagnetic"}, "run_times": {"this_property": ["HSE06 single point with band energies, 2 runs (54 atoms, 12 k-points, spin-polarised): 2.8 min (bands at 7 k-points) and 3.7 min (bands at 8 k-points) on 32 vCPUs (AMD EPYC)."]}}